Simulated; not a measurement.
{"formula": "ZrVPd6", "space_group": "P4/mmm", "property": "optical response and colour of a metal", "method": {"name": "r²SCAN", "program": "dft", "known_error": "In our tests on 21 metals, its reflectance near 633 nm missed the measured one by 4 percentage points in the median, but by 19 to 28 in copper, TiN and AuAl₂, and in an earlier test by 38 in VN."}, "notes": ["The spectrum is that of independent particles, without local fields or spin–orbit coupling. The free electrons' damping isn't calculated, but taken as 0.1 eV. The transitions between bands are smeared by 0.1 eV, and their lifetimes, which would smooth peaks and dips, are left out.", "A reflectance is a flat surface's at normal incidence, and the colour is that of its mirror reflection in daylight. They and ε are means over polarisations. The film is free-standing and has that mean ε, and the sunlight is AM1.5G. The sphere is far smaller than the wavelength, and a value for a range is a mean over photon energy.", "These are the figures of the magnetic order that is given, and can change much with that order. The plasma energy and colour can be far off if the moments are false.", "The lowest plasmon is taken as the first energy at which ε₁ rises through zero with an ε₂ under 2, or under 5 if that zero is sharp. The strongest peak of energy loss can lie far higher. Over 8 eV ε₁ often grazes zero, so the plasmon can be many eV wide, and another zero could have counted. Its energy hasn't been tested against measurement.", "The remaining notes are on the crystal's structure and ground state.", "r²SCAN can give a metal moments that are too large, or that the real one lacks, and can choose the wrong order."], "values": {"unscreened_plasma_energy_of_free_electrons_eV": 3.41, "least_unscreened_plasma_energy_over_polarisations_eV": 3.12, "polarisation_of_plasmon_and_onset": "across c", "lowest_plasmon_eV": 8.91, "interband_onset_eV": null, "reflectance_percent": {"450 nm": 66, "550 nm": 63, "633 nm": 60, "650 nm": 60}, "permittivity_at_633_nm": {"ε1": 15, "ε2": 40}, "interband_ε2": {"0.5 eV": 26, "0.75 eV": 24, "1 eV": 16, "1.25 eV": 17, "1.5 eV": 28, "2 eV": 40, "3 eV": 19, "5 eV": 6.9}, "colour_CIELAB": {"L*": 84, "a*": -2, "b*": -2, "C*": 3}, "sunlight_absorbed_by_an_opaque_piece_percent": 42, "daylight_through_a_10_nm_film_percent": 9, "width_of_hyperbolic_range_eV": 0.0, "absorption_of_a_small_sphere_in_water_um2_per_um3": {"400 to 700 nm": 8.3, "700 to 1350 nm": 2.5}, "mean_interband_ε2_from_800_to_2500_nm": 21}, "structure": {"cell": {"a": 3.951, "c": 7.864}, "sites": [["Zr", "1a", 0, 0, 0], ["V", "1b", 0, 0, 0.5], ["Pd", "1c", 0.5, 0.5, 0], ["Pd", "1d", 0.5, 0.5, 0.5], ["Pd", "4i", 0, 0.5, 0.2555]], "relaxed_in": "r²SCAN", "starting_structure": "a calculated one from the Alexandria database"}, "ground_state": {"method": "r²SCAN", "program": "dft", "energy_above_hull_meV_per_atom": 6, "magnetic_order": "ferromagnetic"}, "notes_on_the_results": {"notes": ["The free electrons' plasma energy is 3.41 eV (3.5 across c and 3.1 along c). The plasmon is given for light polarised across c, where the crystal conducts best. That polarisation's ε₁ first rises through zero at 0.56 eV, but with an ε₂ of 29 that is too damped to count as a plasmon. The lowest zero that is sharp, or has little loss, is the plasmon at 8.91 eV.", "Up to 8 eV, the mean ε₂ of the transitions between bands has a local peak of 42 at 2.2 eV. For light polarised across c, the ε₂ of the transitions between bands is already over 1 at 0.3 eV, the lowest energy that is looked at, so no onset is given. A clear window, in which it stays under 1 just above the plasmon, is looked for only where the plasmon lies under 5 eV.", "The absorption of a small sphere of it in water has no strong, clear peak between 0.5 and 5 eV, but rises to 74 μm² per μm³ by 5 eV. The sphere's plasmon needs ε₁ near −3.5 and a small ε₂.", "From 0.57 eV to 0.70 eV, ε₁ is negative for one polarisation and positive for another. But to count as hyperbolic it has to be larger in size than ε₂ in both, and no such range is 0.05 eV wide. Within that stretch it comes nearest at 0.61 eV, where ε is 4.4 + 29i across c and −4.9 + 33i along c."]}, "run_times": {"this_property": ["r²SCAN single point with independent-particle optics (8 atoms, 784 k-points, 196-point k-mesh for the optics, 146 bands, k·p interpolation between the k-points, spin-polarised): 3.0 min on 4 vCPUs (AMD EPYC)."]}}